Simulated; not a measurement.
{"formula": "Ba3Rh4In2", "space_group": "C2/m", "property": "relaxed structure and formation energy", "method": {"name": "r²SCAN", "program": "dft", "known_error": "On alloys and other crystals with few anions or none in our tests, it missed measured formation enthalpies by 0.05 eV per atom and volumes by 1.5% on average. Its competing phases and elements may have used any of our builds. Put on one zero, their energies agreed within 0.13 meV per atom in nine of ten, but about one magnetic run in fifty ended in another state."}, "notes": ["A learned potential took the relaxation's first steps, and DFT finished it. No distortion of lower symmetry was looked for, except any that an order of spins or orbitals brings, so the crystal may be unstable against one.", "The hull is built from a list of measured and predicted phases of these elements, in the same method. Most of those were relaxed by a learned potential and then loosely by DFT, which in a few left the potential's cell as it was.", "In our tests the cohesive energies of 22 transition metals missed by 0.4 eV per atom on average, and a compound carries its elements' errors in proportion.", "The states at the Fermi level are averaged over about 0.1 eV.", "A label such as Ba1 counts that element's sites, in the structure's order.", "The formation energy is relative to bcc Ba, fcc Rh and tetragonal In.", "Our list of phases has no other structure of this formula, so none was compared."], "structure": {"cell": {"a": 11.631, "b": 4.478, "c": 9.155, "beta": 100.14}, "sites": [["Ba", "2a", 0, 0, 0], ["Ba", "4i", 0.3704, 0, 0.6243], ["Rh", "4i", 0.0761, 0, 0.628], ["Rh", "4i", 0.2485, 0, 0.9217], ["In", "4i", 0.3312, 0, 0.2225]], "relaxed_in": "r²SCAN", "before_relaxation": {"source": "a calculated one from the Alexandria database", "space_group": "C2/m", "cell": {"a": 11.712, "b": 4.525, "c": 9.228, "beta": 100.19}, "sites": [["Ba", "2a", 0, 0, 0], ["Ba", "4i", 0.3714, 0, 0.6238], ["Rh", "4i", 0.0777, 0, 0.6288], ["Rh", "4i", 0.2519, 0, 0.9204], ["In", "4i", 0.3299, 0, 0.2222]]}}, "values": {"formation_energy_eV_per_atom": -0.399, "energy_above_hull_meV_per_atom": 11, "cohesive_energy_eV_per_atom": 4.03, "band_gap_eV": 0.0, "states_at_fermi_level_per_eV_per_atom": 0.54, "unenhanced_sommerfeld_coefficient_mJ_per_K2_per_mol_of_atoms": 1.26, "density_g_per_cm3": 7.45, "volume_Å3_per_atom": 26.08, "magnetic_order": "none", "dimensions_of_bonding": 3, "is_polar": false, "nearest_neighbours_Å": {"Rh–Rh": 2.66, "Rh–In": 2.68, "Ba–Rh": 3.1}, "neighbours": {"Ba1": "8 Rh (2 at 3.10, 4 at 3.65 and 2 at 3.67 Å, the nearest two 180° apart), 6 In (4 at 3.80 and 2 at 4.03 Å) and 4 Ba at 4.16 Å", "Ba2": "6 Rh at 3.27 to 3.43 Å, 4 In (1 at 3.51, 1 at 3.63 and 2 at 3.69 Å) and 5 Ba (2 at 3.98, 1 at 4.08 and 2 at 4.16 Å)", "Rh1": "2 Rh at 2.68 and 3.06 Å, 2 In at 2.74 Å and 6 Ba at 3.27 to 3.67 Å", "Rh2": "3 Rh (2 at 2.66 and 1 at 3.06 Å), 3 In (2 at 2.68 and 1 at 2.75 Å) and 4 Ba (1 at 3.10, 1 at 3.28 and 2 at 3.65 Å)", "In": "5 Rh (2 at 2.68, 2 at 2.74 and 1 at 2.75 Å) and 6 Ba at 3.51 to 3.80 Å"}, "lowest_mixture_of_other_formulas": [{"formula": "Ba2Rh2In", "space_group": "C2/c", "share_of_atoms": 0.556, "formation_energy_eV_per_atom": -0.418, "structure_is_from": "OQMD"}, {"formula": "Ba4Rh9In6", "space_group": "R-3m", "share_of_atoms": 0.352, "formation_energy_eV_per_atom": -0.454, "structure_is_from": "our own calculations"}, {"formula": "Ba2Rh3", "space_group": "Cmce", "share_of_atoms": 0.093, "formation_energy_eV_per_atom": -0.202, "structure_is_from": "OQMD"}], "energy_above_that_mixture_meV_per_atom": 11}, "notes_on_the_results": {"notes": ["The relaxed crystal is itself among the listed phases, one from Alexandria.", "No lower state came from starting with parallel or opposed spins."]}, "run_times": {"relaxation_and_ground_state": ["The learned potential PET-MAD, first guess at the structure, which DFT may not use (9 atoms): 12 s on 4 vCPUs (AMD EPYC).", "r²SCAN single point, 3 runs (9 atoms): from 16 s (192 k-points, light settings) to 21 s (162 k-points, light settings) on 4 vCPUs (AMD EPYC), summing to 54 s.", "r²SCAN single point, 9 runs: from 10 s (9 atoms, 162 k-points, spin-polarised, light settings) to 22 s (18 atoms, 96 k-points, spin-polarised, light settings) on 16 vCPUs (AMD EPYC), summing to 1.9 min.", "r²SCAN relaxation (9 atoms, 200 k-points, 5 steps): 11 s on 16 vCPUs (AMD EPYC).", "r²SCAN single point with band energies (9 atoms, 200 k-points, bands at 241 k-points): 12 s on 16 vCPUs (AMD EPYC).", "Together these used 41 vCPU-minutes."]}}